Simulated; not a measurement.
{"formula": "ScTi2Ni2", "space_group": "P4/mbm", "property": "optical response and colour of a metal", "method": {"name": "r²SCAN", "program": "dft", "known_error": "In our tests on 21 metals, its reflectance near 633 nm missed the measured one by 4 percentage points in the median, but by 19 to 28 in copper, TiN and AuAl₂, and in an earlier test by 38 in VN."}, "notes": ["The spectrum is that of independent particles, without local fields or spin–orbit coupling. The free electrons' damping isn't calculated, but taken as 0.1 eV. The transitions between bands are smeared by 0.1 eV, and their lifetimes, which would smooth peaks and dips, are left out.", "A reflectance is a flat surface's at normal incidence, and the colour is that of its mirror reflection in daylight. They and ε are means over polarisations. The film is free-standing and has that mean ε, and the sunlight is AM1.5G. The sphere is far smaller than the wavelength, and a value for a range is a mean over photon energy. The dip is the lowest clear local minimum from 390 to 750 nm, and its place is only rough.", "These are the figures of the magnetic order that is given, and can change much with that order. The plasma energy and colour can be far off if the moments are false.", "The lowest plasmon is taken as the first energy at which ε₁ rises through zero with an ε₂ under 2, or under 5 if that zero is sharp. The strongest peak of energy loss can lie far higher. Over 8 eV ε₁ often grazes zero, so the plasmon can be many eV wide, and another zero could have counted. Its energy hasn't been tested against measurement."], "caution": "The crystal's structure or ground state is in some doubt; see the notes after the results.", "values": {"unscreened_plasma_energy_of_free_electrons_eV": 2.44, "polarisation_of_plasmon_and_onset": "none, as they are those of the mean ε", "lowest_plasmon_eV": 14.69, "interband_onset_eV": null, "reflectance_percent": {"450 nm": 48, "550 nm": 51, "633 nm": 53, "650 nm": 54}, "permittivity_at_633_nm": {"ε1": -0.32, "ε2": 17}, "dip_in_reflectance": {"wavelength_nm": 440, "reflectance_percent": 48}, "interband_ε2": {"0.5 eV": 76, "0.75 eV": 56, "1 eV": 47, "1.25 eV": 41, "1.5 eV": 30, "2 eV": 17, "3 eV": 18, "5 eV": 8.1}, "plasmonic_quality_−ε1/ε2_at_633_nm": 0.02, "colour_CIELAB": {"L*": 77, "a*": 0, "b*": 3, "C*": 3}, "sunlight_absorbed_by_an_opaque_piece_percent": 41, "daylight_through_a_10_nm_film_percent": 25, "width_of_hyperbolic_range_eV": 0.0, "absorption_of_a_small_sphere_in_water_um2_per_um3": {"400 to 700 nm": 14, "700 to 1350 nm": 4.2}, "mean_interband_ε2_from_800_to_2500_nm": 48}, "structure": {"cell": {"a": 7.13, "c": 2.996}, "sites": [["Sc", "2a", 0, 0, 0], ["Ti", "4h", 0.1615, 0.6615, 0.5], ["Ni", "4g", 0.3733, 0.8733, 0]], "relaxed_in": "r²SCAN", "starting_structure": "a calculated one from the Alexandria database"}, "ground_state": {"method": "r²SCAN", "program": "dft", "energy_above_hull_meV_per_atom": 105, "magnetic_order": "ferromagnetic", "kind_of_order_is_decided_in_this_method": false}, "notes_on_the_results": {"notes": ["The free electrons' plasma energy is 2.44 eV (2.4 across c and 2.5 along c). The mean ε₁ first rises through zero at 0.27 eV, but with an ε₂ of 128 that is too damped to count as a plasmon. The lowest zero that is sharp, or has little loss, is the plasmon at 14.69 eV.", "The mean ε₂ of the transitions between bands is already over 1 at 0.3 eV, the lowest energy that is looked at, so no onset is given. A clear window, in which it stays under 1 just above the plasmon, is looked for only where the plasmon lies under 5 eV.", "At 633 nm, by axis, ε is 2.3 + 18i across c and −5.7 + 16i along c. Depending on the polarisation, it reflects 50% across c and 58% along c, a contrast of 8 points.", "The absorption of a small sphere of it in water has no strong, clear peak between 0.5 and 5 eV, but rises to 64 μm² per μm³ by 5 eV. The sphere's plasmon needs ε₁ near −3.5 and a small ε₂.", "From 0.50 eV to 1.45 eV, ε₁ is negative for one polarisation and positive for another, and that is the widest of several such stretches. But to count as hyperbolic it has to be larger in size than ε₂ in both, and no such range is 0.05 eV wide. Within that stretch it comes nearest at 0.84 eV, where ε is 15 + 42i across c and −17 + 72i along c.", "The remaining notes are on the crystal's structure and ground state.", "The magnetic order is undecided, since the lowest states are too close to rank with confidence. DFT often gives a metal weak moments that the real one lacks, so this one's may not be real."]}, "run_times": {"this_property": ["r²SCAN single point with independent-particle optics (10 atoms, 576 k-points, 144-point k-mesh for the optics, 170 bands, k·p interpolation between the k-points, spin-polarised): 4.8 min on 4 vCPUs (Intel Xeon)."]}}